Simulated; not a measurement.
{"formula": "Ti6O", "space_group": "P-31c", "property": "phonon-limited electrical resistivity", "method": {"name": "Harmonic phonons and their coupling to the electrons by linear response in r²SCAN, without spin–orbit coupling, and then the Boltzmann equation, whose result our own script scales to the converged plasma energy", "program": "dft", "known_error": "In our tests it gave 0.35 to 1.6 times the measured resistivities of 37 compounds, and typically 0.85 times."}, "notes": ["The mesh of phonons stands for a supercell 14 Å wide. The electrons' smearing of 0.4 eV, with which the phonons were calculated, can hide a weak charge-density wave. For the sums over the Fermi surface, the phonons and their coupling were interpolated onto a much denser mesh.", "The resistivity that is given without an axis is the inverse of the conductivity's mean over directions, the mean free path is a mean too, and the plasma energy a root mean square.", "In our tests on 20 superconductors, λ in r²SCAN was typically 1.5 times the value inferred from experiment."], "caution": "Some of these results are doubtful; see the notes after them.", "structure": {"cell": {"a": 5.103, "c": 9.444}, "sites": [["Ti", "12i", -0.005, 0.3316, 0.619], ["O", "2c", "1/3", "2/3", 0.25]], "relaxed_in": "r²SCAN", "starting_structure": "a measured one from the Crystallography Open Database"}, "values": {"resistivity_300K_microohm_cm": 95, "resistivity_by_axis_300K_microohm_cm": {"a": 100, "c": 87}, "resistivity_rise_300K_percent_per_K": 0.37, "resistivity_77K_microohm_cm": 13, "resistivity_of_8nm_wire_along_best_of_three_axes_300K_microohm_cm": 120, "current_weighted_mean_free_path_300K_nm": 3.0, "drude_lifetime_300K_fs": 11, "electronic_thermal_conductivity_by_wiedemann_franz_300K_W_per_m_K": 7.7, "plasma_energy_eV": 2.2, "plasma_energy_by_axis_eV": {"a": 2.1, "c": 2.2}, "root_mean_square_fermi_speed_1e6_m_per_s": 0.22, "states_of_both_spins_at_fermi_level_per_eV_per_atom": 0.56, "electron_phonon_coupling_lambda": 0.48, "transport_electron_phonon_coupling": 0.45, "phonon_energy_below_which_half_of_the_transport_coupling_lies_meV": 20, "phonon_energy_below_which_half_of_the_resistivity_at_77K_lies_meV": 16}, "ground_state": {"method": "r²SCAN", "program": "dft", "energy_above_hull_meV_per_atom": 0, "magnetic_order": "none"}, "notes_on_the_results": {"notes": ["In μΩ cm, the resistivity is 1207 times the transport coupling, λ_tr, over the square of the plasma energy in eV, times 0.94 for how fully 300 K excites the phonons, and times 0.88 for the rest: the current favours the states that scatter least, and the bands change within kT of the Fermi level. The rise with temperature and the value at 77 K are by Ziman's formula, which at 77 K lay 10 to 80% above the full Boltzmann equation in our tests.", "The wire is a square one along c, the best of three directions at right angles, whose walls scatter every electron diffusely. Wires in other directions may differ: in our two tests on cubic metals, they gave up to 7% more in NiAl, and about twice as much in ReO₃.", "The mean free path isn't scaled to the converged plasma energy, and its convergence with the mesh for the Fermi surface wasn't checked. With an eighth of the points on the mesh for the Fermi surface, the resistivity comes out 3% higher, and changes by up to 7% along single directions, and the wire's differs by 8%. That is usually mostly the coarser mesh's own error, and no error bar. The full mesh's density of states is within 3% of the converged one. The phonons' own mesh wasn't refined. At q = (0, 0, 0.5) and q = (0.5, 0, 0.5) in the reciprocal axes of the cell that is given, where a distortion would double the primitive cell, the phonons are merely interpolated, so an instability there could be missed."]}, "run_times": {"this_property": ["r²SCAN single point (14 atoms, 48 k-points): 6 s on 4 vCPUs (AMD EPYC).", "r²SCAN single point (14 atoms, 600 k-points): 11 s on 16 vCPUs (AMD EPYC).", "r²SCAN relaxation (14 atoms, 256 k-points, 2 steps): 7 s on 16 vCPUs (AMD EPYC).", "r²SCAN DFPT electron–phonon coupling with its ground state, Boltzmann resistivity and Eliashberg equations (14 atoms, 96 k-points, 12-point q-mesh, 2,592-point fine k- and q-mesh): 2.5 h on 60 vCPUs (Intel Xeon).", "Together these used 151 vCPU-hours."]}}